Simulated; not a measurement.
{"formula": "K2SnF8", "space_group": "C2/m", "property": "effective masses", "method": {"name": "r²SCAN without spin–orbit coupling or phonons, as the bare bands' conductivity masses, averaged over each edge's carriers at 300 K", "program": "The DFT code and BoltzTraP2 26.3.1"}, "notes": ["A carrier's mass is the harmonic mean over directions.", "The distance to the next band is the least at one k-point, among the states within 0.1 eV of the edge.", "A density-of-states mass gives the effective density of states at 300 K, and can lie under the conductivity mass where a band isn't parabolic.", "Values are capped at 50 mₑ. A heavier mass is only rough, and the interpolation's noise can make it far too light.", "Coordinates of k are in the reciprocal axes of the conventional cell.", "The remaining notes are on the crystal's structure and ground state.", "The gap of a halide in r²SCAN is typically 25 to 35% too narrow, by our tests."], "caution": "Some of these results are doubtful; see the notes after them.", "values": {"electron_mass_mₑ": "over 50", "electron_masses_by_direction_mₑ": {"at 16° from the normal to the bc plane": "over 50", "along b": "over 50", "at 16° from c": "over 50"}, "electron_density_of_states_mass_mₑ": 40, "effective_density_of_conduction_states_at_300_K_per_cm3": 6.3e+21, "conduction_bottom_at": "near k = (0.46, 0, 0.12)", "distance_to_the_next_conduction_band_eV": 2.67, "hole_mass_mₑ": 13, "hole_masses_by_direction_mₑ": {"along b": 8.9, "at 20° from the normal to the bc plane": 9.0, "at 13° from [10−1]": "over 50"}, "hole_density_of_states_mass_mₑ": 12, "effective_density_of_valence_states_at_300_K_per_cm3": 1e+21, "valence_top_at": "zone-boundary point k = (1, 0, 0)", "distance_to_the_next_valence_band_eV": 0.0}, "structure": {"cell": {"a": 12.282, "b": 6.039, "c": 6.638, "beta": 129.39}, "sites": [["K", "4i", 0.248, 0, 0.7369], ["Sn", "2a", 0, 0, 0], ["F", "4i", 0.1694, 0, 0.0233], ["F", "4i", 0.4274, 0, 0.3919], ["F", "8j", 0.0878, 0.2276, 0.2737]], "relaxed_in": "r²SCAN", "starting_structure": "a calculated one from the Alexandria database"}, "ground_state": {"method": "r²SCAN", "program": "dft", "energy_above_hull_meV_per_atom": 22, "magnetic_order": "none"}, "notes_on_the_results": {"notes": ["The conduction band comes within 0.02 eV of its bottom at the zone-boundary point k = (1, 0, 0) too.", "Electrons, whose edge lies at a point near k = (0.46, 0, 0.12): 200 mₑ at 16° from the normal to the bc plane, 440 along b and 1200 at 16° from c, with a harmonic mean of 370. Their band comes within 0.02 eV of that edge at the zone-boundary point k = (1, 0, 0), where the gap counts as direct. Their density-of-states mass, with all bands and valleys, is 39.8 mₑ. At the edge's own wavevector, the next band lies 3.36 eV higher. Among the states within 0.1 eV of the edge, that vertical distance falls to about 2.67 eV.", "Holes, whose edge lies at the zone-boundary point k = (1, 0, 0): 8.87 mₑ along b, 9.04 at 20° from the normal to the bc plane and 60 at 13° from [10−1], with a harmonic mean of 12.5. Their density-of-states mass, with all bands and valleys, is 11.9 mₑ. At the edge's own wavevector, the next band lies 0.06 eV lower. Among the states within 0.1 eV of the edge, that vertical distance falls to zero.", "The remaining notes are on the crystal's structure and ground state.", "The crystal's relaxation moved far from the starting structure."], "on_the_method": {"known_error": "We have no test on bands as narrow as its electrons' and holes', whose masses depend strongly on the functional, and whose real carriers often hop as small polarons."}}, "run_times": {"this_property": ["r²SCAN single point with band energies, 2 runs (11 atoms, 48 k-points): 4 s (bands at 1 k-point) and 10 s (bands at 88 k-points) on 4 vCPUs (Intel Xeon).", "r²SCAN single point with band energies, 3 runs (11 atoms, 48 k-points): from 13 s (bands at 138 k-points) to 15 s (bands at 320 k-points) on 16 vCPUs (Intel Xeon), summing to 42 s.", "BoltzTraP2, band interpolation and Boltzmann transport (11 atoms, 7 bands, 190 irreducible k-points): 6 s on 4 vCPUs (AMD EPYC).", "Together these used 13 vCPU-minutes."]}}